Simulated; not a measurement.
{"formula": "Pd8AuGa2", "space_group": "C2/m", "property": "electric field gradients and quadrupole couplings", "method": {"name": "r²SCAN", "program": "our DFT code", "known_error": "These runs use's own PAW data, which differ from the ground state's."}, "notes": ["The gradients are for atoms at rest. Vzz is the tensor's principal value of largest size. A coupling is the size of eQVzz/h, for the isotope's tabulated quadrupole moment Q (Stone, IAEA, INDC(NDS)-0833, 2021). A site's number counts its element's sites in the structure's order.", "Spin–orbit coupling is left out, which can move the gradients at and beside Au. In our tests it moved some heavy elements' by next to nothing, and Bi's in Bi₂Se₃ by over half."], "caution": "Some of these results are doubtful; see the notes after them.", "structure": {"cell": {"a": 13.778, "b": 4.024, "c": 6.343, "beta": 110.12}, "sites": [["Pd", "4i", 0.1044, 0, 0.4706], ["Pd", "4i", 0.1794, 0, 0.9261], ["Pd", "4i", 0.3449, 0, 0.7769], ["Pd", "4i", 0.4576, 0, 0.2721], ["Au", "2a", 0, 0, 0], ["Ga", "4i", 0.2832, 0, 0.3388]], "relaxed_in": "r²SCAN", "starting_structure": "a calculated one from the Alexandria database"}, "values": {"sites": {"Pd1": {"Vzz_1e21_V_per_m2": 2.56, "asymmetry": 0.92, "isotope": "105Pd", "quadrupole_coupling_size_MHz": 40.8, "highest_NQR_line_MHz": 10.9}, "Pd2": {"Vzz_1e21_V_per_m2": 2.49, "asymmetry": 0.77, "isotope": "105Pd", "quadrupole_coupling_size_MHz": 39.7, "highest_NQR_line_MHz": 10.9}, "Pd3": {"Vzz_1e21_V_per_m2": -3.68, "asymmetry": 0.94, "isotope": "105Pd", "quadrupole_coupling_size_MHz": 58.8, "highest_NQR_line_MHz": 15.7}, "Pd4": {"Vzz_1e21_V_per_m2": -2.4, "asymmetry": 0.79, "isotope": "105Pd", "quadrupole_coupling_size_MHz": 38.4, "highest_NQR_line_MHz": 10.5}, "Au": {"Vzz_1e21_V_per_m2": -4.41, "asymmetry": 0.69, "Vzz_axis": "at 26° to its shortest bond (to Pd)", "isotope": "197Au", "quadrupole_coupling_size_MHz": 58.4, "highest_NQR_line_MHz": 31.4}, "Ga": {"Vzz_1e21_V_per_m2": 3.46, "asymmetry": 0.79, "isotope": "69Ga", "quadrupole_coupling_size_MHz": 14.3, "highest_NQR_line_MHz": 7.87}}}, "ground_state": {"method": "r²SCAN", "program": "our DFT code", "energy_above_hull_meV_per_atom": 8, "magnetic_order": "none"}, "notes_on_the_results": {"notes": ["At Au, a coarser mesh of k-points changes the gradient by 5%.", "By Löwdin's projections in our DFT code, Au's d orbitals hold 9.70 electrons, and dxy + dx²−y² − (dxz + dyz)/2 − dz² is +0.03, with z along the axis of Vzz. These counts move charge from anions to cations, so they compare only between sites with like neighbours, and to about 0.03 electron. A positive imbalance makes Vzz more positive, but uneven p orbitals, which aren't counted, often outweigh it.", "The gradient at Pd1, Pd2, Pd3 and Pd4 is what is left of large parts that cancel. In our repeats of gradients over 0.3 × 10²¹ V/m² that passed our other checks, our DFT code's and VASP's sizes differed by over a quarter at 3 of 36 sites of Pd.", "The gradient at Au is less sure than the known error says. Those of linear gold(I) were 11 to 38% too small, and those of square-planar gold(III) up to 1.9 mm/s off, most of all where the measured one is near zero.", "At Pd1, Pd2, Pd3, Pd4 and Ga, a coarser mesh of k-points may change the gradient by up to a quarter, or by 0.04 × 10²¹ V/m² where it is small.", "Where the asymmetry is near 1, Vzz's sign and axis say little."]}, "run_times": {"this_property": ["Our DFT code, r²SCAN single point with electric field gradients (11 atoms, 1,250 k-points): 59 s on 16 vCPUs (Intel Xeon).", "Our DFT code, r²SCAN single point with electric field gradients on a coarser k-mesh as a check (11 atoms, 576 k-points): 48 s on 4 vCPUs (Intel Xeon).", "Our DFT code, r²SCAN single point (11 atoms, 576 k-points): 23 s on 16 vCPUs (AMD EPYC).", "Together these used 25 vCPU-minutes."]}}